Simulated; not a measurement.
{"material": "amorphous Ca₀.₉Ti₀.₁O₁.₁ on 4H-SiC", "family": "amorphous insulators on GaN and silicon carbide", "design": {"channel": "4H-SiC", "host": "Ca", "guest": "Ti", "share": 0.1, "nitrogen": 0}, "what": "one cell of amorphous Ca₀.₉Ti₀.₁O₁.₁", "formula": "Ca48Ti5O58", "method": "Quenched from the melt with the learned potential PET-MAD, which also gave the vibrations, and relaxed with its cell in r²SCAN (our DFT code). The gap with vibrations is from one snapshot, so its difference from the gap at rest is noisy. A gap is at Γ. It passes over one filled level for every 20 anions, and up to as many empty ones that are spread over fewer than ten atoms. The optical permittivity is from r²SCAN in VASP.", "check_against_measurements": {"summary": "Barriers for holes were compared with 18 photoemission values from three groups, mostly of simple oxides on GaN. A change of insulator within one group's values was 0.63 eV off, against 1.03 eV for predicting no change, but among the metal oxides alone it was hardly better than predicting no change. Barriers for electrons failed the same check (1.6 eV off, no better than no change), and oxynitrides, the interface's own dipole and the other properties are unchecked.", "properties": {"barrier for holes": {"bar": "missed, with an error in a change of 0.63 eV, where 0.5 was allowed and predicting no change gives 1.03", "least_change_taken_as_resolved": "0.65 eV"}}, "failed": {"barrier for electrons": "an error in a change of 1.63 eV, against a bar of 0.50 and 1.60 for predicting no change"}}, "known_limit": "Against 12 measured cases on GaN and SiC, ten of this method's conduction edges were within about 0.8 eV, as often high as low. MgO's was about 3 eV too low, and that of an oxide of Al and Ti 1.5 eV too high. So a change in the barrier for electrons between insulators was no better than predicting none.", "caveats": ["By our own rule, a cell is partly crystallised if its cations' strongest Bragg peak is over half a perfect crystal's. Glassy ones have 0.15 to 0.4 of it, and some lie between.", "The hybrid's gaps of these glasses can miss those of real films by about 2 eV either way. Silica's is 9.9 eV against a measured 8.9 (Afanas'ev and Stesmans, 2000), and MgO's barriers on GaN are 2.3 eV for holes and 0.1 for electrons, against a measured 1.2 and 2.8 (Supardan and colleagues, 2019)."], "quench_ps": 13.8, "partly_crystallised": false, "gap_ev": {"r2scan": 3.228, "hse06": 4.167, "dielectric_dependent_pbe0": 5.42, "dielectric_dependent_pbe0_with_vibrations": 5.196}, "cations": {"Ca": {"anions_around": 4.958, "median_bond_angstrom": 2.331}, "Ti": {"anions_around": 4.4, "median_bond_angstrom": 1.839}}, "largest_force_left_ev_angstrom": 0.047, "structure_from_learned_potential": {"lattice_angstrom": [[12.284, 0.0, 0.0], [0.0, 12.284, 0.0], [0.0, 0.0, 12.284]], "sites_fractional": [["O", 0.4196, 0.689, 0.574], ["O", 0.8682, 0.5518, 0.3196], ["Ti", 0.4122, 0.5527, 0.5219], ["O", 0.0585, 0.0614, 0.2988], ["Ca", 0.8911, 0.1853, 0.9185], ["Ca", 0.5734, 0.0667, 0.5776], ["Ca", 0.2196, 0.0151, 0.2009], ["Ca", 0.4805, 0.658, 0.233], ["O", 0.6988, 0.8162, 0.0659], ["Ca", 0.8237, 0.8128, 0.9483], ["O", 0.1969, 0.2671, 0.6742], ["Ca", 0.8225, 0.1193, 0.6606], ["Ca", 0.6298, 0.63, 0.0088], ["O", 0.0774, 0.3599, 0.148], ["O", 0.1147, 0.5905, 0.7355], ["Ca", 0.7759, 0.4232, 0.9548], ["Ca", 0.5867, 0.2476, 0.8725], ["O", 0.2918, 0.4844, 0.5713], ["O", 0.2547, 0.7884, 0.8673], ["Ca", 0.9417, 0.8713, 0.736], ["O", 0.8177, 0.1967, 0.2934], ["Ca", 0.8825, 0.4467, 0.696], ["Ti", 0.4387, 0.9126, 0.2978], ["Ca", 0.9907, 0.2174, 0.2067], ["O", 0.9579, 0.8275, 0.5632], ["O", 0.6898, 0.7252, 0.4459], ["Ca", 0.3623, 0.3016, 0.5887], ["Ca", 0.411, 0.4625, 0.9886], ["O", 0.9309, 0.3697, 0.8613], ["O", 0.2523, 0.3835, 0.9268], ["O", 0.8859, 0.6402, 0.7053], ["O", 0.522, 0.9879, 0.3999], ["O", 0.9978, 0.8147, 0.9023], ["Ca", 0.9918, 0.6275, 0.861], ["O", 0.9501, 0.0555, 0.7927], ["O", 0.4231, 0.377, 0.1687], ["O", 0.7095, 0.5225, 0.6894], ["O", 0.4635, 0.3191, 0.7443], ["O", 0.293, 0.2911, 0.4087], ["Ca", 0.4149, 0.7162, 0.9035], ["Ca", 0.2363, 0.4557, 0.756], ["Ca", 0.0251, 0.6452, 0.5806], ["Ca", 0.0829, 0.4075, 0.9762], ["Ca", 0.9147, 0.0969, 0.4141], ["O", 0.3985, 0.9747, 0.1723], ["O", 0.1132, 0.898, 0.1095], ["O", 0.3815, 0.7886, 0.3572], ["O", 0.5935, 0.4527, 0.9299], ["Ca", 0.9585, 0.9624, 0.1856], ["O", 0.5316, 0.4677, 0.548], ["Ca", 0.1644, 0.1501, 0.4215], ["Ca", 0.1438, 0.7518, 0.0065], ["Ca", 0.1007, 0.9121, 0.5123], ["O", 0.4108, 0.551, 0.3733], ["O", 0.4501, 0.2143, 0.9922], ["O", 0.5162, 0.227, 0.4938], ["O", 0.9625, 0.0979, 0.0616], ["Ca", 0.2549, 0.6972, 0.7037], ["Ca", 0.5443, 0.9191, 0.0647], ["O", 0.8308, 0.2931, 0.5901], ["Ca", 0.6305, 0.3089, 0.6169], ["Ca", 0.3214, 0.945, 0.8167], ["Ca", 0.0179, 0.5249, 0.1971], ["O", 0.29, 0.0032, 0.3867], ["O", 0.9921, 0.46, 0.5471], ["O", 0.0578, 0.5857, 0.0275], ["Ca", 0.3313, 0.8854, 0.5338], ["O", 0.4796, 0.8942, 0.9029], ["O", 0.5523, 0.8359, 0.2394], ["O", 0.2142, 0.0783, 0.8755], ["Ca", 0.5377, 0.8005, 0.4867], ["Ca", 0.5908, 0.8621, 0.7713], ["O", 0.2168, 0.9455, 0.6549], ["O", 0.5481, 0.1907, 0.2302], ["Ca", 0.8065, 0.8604, 0.4824], ["O", 0.1611, 0.5261, 0.3091], ["O", 0.0331, 0.2782, 0.4048], ["Ti", 0.4333, 0.2315, 0.1367], ["Ca", 0.6959, 0.5584, 0.504], ["Ca", 0.5296, 0.5055, 0.7611], ["Ca", 0.7126, 0.2588, 0.158], ["Ca", 0.2413, 0.3677, 0.2311], ["Ca", 0.1525, 0.4235, 0.4549], ["Ca", 0.1275, 0.0925, 0.7149], ["O", 0.7681, 0.8142, 0.7706], ["O", 0.7342, 0.2424, 0.9817], ["O", 0.3679, 0.5703, 0.8067], ["Ca", 0.2454, 0.6695, 0.3739], ["Ca", 0.0248, 0.2787, 0.5955], ["O", 0.0325, 0.0941, 0.5534], ["O", 0.7986, 0.4231, 0.1398], ["Ca", 0.3134, 0.2314, 0.8621], ["O", 0.6584, 0.6112, 0.1989], ["O", 0.5981, 0.6809, 0.8146], ["O", 0.6569, 0.1566, 0.7187], ["Ti", 0.7485, 0.6548, 0.7715], ["Ca", 0.8747, 0.3656, 0.4191], ["Ca", 0.6857, 0.0649, 0.3385], ["O", 0.1824, 0.7444, 0.5201], ["O", 0.6841, 0.4261, 0.3593], ["Ti", 0.7493, 0.5066, 0.2498], ["Ca", 0.4095, 0.1449, 0.3653], ["O", 0.7502, 0.0355, 0.5124], ["O", 0.3057, 0.1875, 0.1958], ["Ca", 0.0702, 0.9928, 0.9514], ["Ca", 0.5039, 0.3761, 0.3617], ["Ca", 0.7232, 0.7816, 0.2449], ["O", 0.4505, 0.6349, 0.0596], ["O", 0.4924, 0.9127, 0.6281], ["O", 0.7979, 0.6223, 0.9091], ["O", 0.8199, 0.929, 0.3094]]}, "structure_after_r2scan": {"lattice_angstrom": [[12.156, -0.309, -0.086], [-0.309, 12.308, -0.03], [-0.086, -0.03, 12.281]], "sites_fractional": [["O", 0.3789, 0.7072, 0.5906], ["O", 0.8669, 0.6086, 0.2755], ["Ti", 0.41, 0.5632, 0.6034], ["O", 0.0673, 0.0621, 0.2892], ["Ca", 0.8953, 0.1939, 0.9233], ["Ca", 0.5773, 0.0673, 0.5332], ["Ca", 0.2332, 0.0231, 0.1963], ["Ca", 0.4722, 0.657, 0.2406], ["O", 0.7147, 0.8123, 0.0767], ["Ca", 0.8229, 0.84, 0.9432], ["O", 0.1919, 0.2727, 0.6701], ["Ca", 0.8209, 0.0939, 0.6607], ["Ca", 0.6465, 0.634, 0.0304], ["O", 0.0681, 0.3663, 0.1541], ["O", 0.0837, 0.6008, 0.7363], ["Ca", 0.7561, 0.4125, 0.9514], ["Ca", 0.5923, 0.2091, 0.869], ["O", 0.2826, 0.4909, 0.5654], ["O", 0.2759, 0.7782, 0.8612], ["Ca", 0.9715, 0.8876, 0.7378], ["O", 0.812, 0.1802, 0.2885], ["Ca", 0.8665, 0.4216, 0.7085], ["Ti", 0.4427, 0.9173, 0.2947], ["Ca", 0.9862, 0.2126, 0.2072], ["O", 0.9542, 0.8109, 0.581], ["O", 0.694, 0.7233, 0.4452], ["Ca", 0.3661, 0.3071, 0.5907], ["Ca", 0.3992, 0.5003, 0.9932], ["O", 0.9359, 0.3882, 0.8792], ["O", 0.2521, 0.4061, 0.9099], ["O", 0.8152, 0.6002, 0.6587], ["O", 0.5318, 0.029, 0.3564], ["O", 0.0007, 0.8175, 0.9016], ["Ca", 0.9781, 0.6251, 0.8791], ["O", 0.9624, 0.0676, 0.7946], ["O", 0.3879, 0.4243, 0.1564], ["O", 0.7021, 0.3727, 0.7778], ["O", 0.4642, 0.2818, 0.7508], ["O", 0.2864, 0.2947, 0.4117], ["Ca", 0.4427, 0.7146, 0.8502], ["Ca", 0.2054, 0.4618, 0.7417], ["Ca", 0.9977, 0.6306, 0.5726], ["Ca", 0.0894, 0.4197, 0.9857], ["Ca", 0.9198, 0.0839, 0.4088], ["O", 0.3972, 0.9465, 0.1605], ["O", 0.1254, 0.9092, 0.0981], ["O", 0.3758, 0.7944, 0.3608], ["O", 0.578, 0.4844, 0.9546], ["Ca", 0.9712, 0.9507, 0.1817], ["O", 0.5261, 0.4621, 0.5897], ["Ca", 0.1678, 0.1441, 0.4214], ["Ca", 0.1604, 0.7626, 0.0026], ["Ca", 0.0887, 0.8931, 0.4997], ["O", 0.4647, 0.5841, 0.4214], ["O", 0.4578, 0.2437, 0.9963], ["O", 0.5117, 0.238, 0.4968], ["O", 0.9603, 0.0933, 0.0593], ["Ca", 0.2135, 0.7305, 0.6927], ["Ca", 0.5307, 0.8635, 0.0612], ["O", 0.8282, 0.2627, 0.5977], ["Ca", 0.6309, 0.2815, 0.6361], ["Ca", 0.3316, 0.9451, 0.823], ["Ca", 0.0273, 0.5406, 0.203], ["O", 0.3021, 0.0114, 0.3804], ["O", 0.9836, 0.4406, 0.5529], ["O", 0.0717, 0.5976, 0.0325], ["Ca", 0.3297, 0.8897, 0.5257], ["O", 0.5037, 0.892, 0.8787], ["O", 0.5643, 0.8363, 0.2585], ["O", 0.2283, 0.08, 0.8708], ["Ca", 0.5247, 0.7631, 0.4783], ["Ca", 0.6066, 0.9203, 0.7379], ["O", 0.2083, 0.9255, 0.6612], ["O", 0.5352, 0.2705, 0.2376], ["Ca", 0.8067, 0.853, 0.4964], ["O", 0.1686, 0.5243, 0.321], ["O", 0.024, 0.2613, 0.4081], ["Ti", 0.4278, 0.2828, 0.1332], ["Ca", 0.6785, 0.5678, 0.5239], ["Ca", 0.5456, 0.4579, 0.7808], ["Ca", 0.7043, 0.2577, 0.1638], ["Ca", 0.2311, 0.3706, 0.2421], ["Ca", 0.142, 0.4128, 0.4593], ["Ca", 0.142, 0.0914, 0.7093], ["O", 0.7784, 0.8391, 0.7548], ["O", 0.7336, 0.2318, 0.9879], ["O", 0.3853, 0.5527, 0.7535], ["Ca", 0.2726, 0.6439, 0.4197], ["Ca", 0.018, 0.261, 0.5966], ["O", 0.0372, 0.0732, 0.5519], ["O", 0.7837, 0.4259, 0.148], ["Ca", 0.3195, 0.2469, 0.8657], ["O", 0.641, 0.5997, 0.2124], ["O", 0.601, 0.6699, 0.7271], ["O", 0.6485, 0.1035, 0.717], ["Ti", 0.7448, 0.6879, 0.7527], ["Ca", 0.8566, 0.3355, 0.4305], ["Ca", 0.7056, 0.0203, 0.3124], ["O", 0.1561, 0.7333, 0.5123], ["O", 0.7101, 0.4437, 0.3874], ["Ti", 0.7507, 0.5157, 0.2576], ["Ca", 0.416, 0.1679, 0.3521], ["O", 0.7543, 0.0255, 0.4992], ["O", 0.3114, 0.2035, 0.1879], ["Ca", 0.0768, 0.0073, 0.9527], ["Ca", 0.5142, 0.4033, 0.3927], ["Ca", 0.7406, 0.7628, 0.2594], ["O", 0.467, 0.6821, 0.0415], ["O", 0.5007, 0.9137, 0.5888], ["O", 0.7865, 0.653, 0.8923], ["O", 0.8505, 0.9111, 0.3204]]}, "run_times": ["r²SCAN and HSE06 on the channel's crystal in our DFT code (8 atoms): 8 s on 16 vCPUs (Intel Xeon).", "melt, quench and vibrations of the glass with PET-MAD, 6 runs (111 atoms): 1,732 to 2,716 s each on 4 vCPUs (AMD EPYC).", "r²SCAN relaxation of the glass in our DFT code, 6 runs (111 atoms): 179 to 905 s each on 16 vCPUs (AMD EPYC, Intel Xeon).", "levels of the glass in our DFT code, once with HSE06 and twice with dielectric-dependent PBE0, 6 runs (111 atoms): 322 to 763 s each on 16 vCPUs (AMD EPYC, Intel Xeon).", "melt and quench of the insulator on the channel with PET-MAD, 10 runs (283 atoms): 867 to 1,650 s each on 16 vCPUs (AMD EPYC, Intel Xeon).", "r²SCAN relaxation of the stack in our DFT code, 10 runs (379 atoms): 303 to 1,277 s each on 16 vCPUs (AMD EPYC, Intel Xeon)."]}